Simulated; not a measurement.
{"formula": "V2O3", "space_group": "Iba2", "property": "electronic permittivity and Born charges", "method": {"name": "HSE06 perturbation theory, with the ions held, on the structure from r²SCAN+U (U = 1 eV on V), in its magnetic order", "program": "dft", "known_error": "In our tests of HSE06 on 15 magnetic insulators, beside four in which it gave no value or didn't finish, the electronic permittivity was typically 6% from the measured one, and no crystal's mean error was much over 10%, except in two compounds of Eu, whose values were 20 and 51% too high."}, "notes": ["The indices and the reflectance, at normal incidence, hold well below the gap and above the vibrations, and the polarisability is by Clausius and Mossotti's relation. A single permittivity is a mean over directions, and the single index and the reflectance follow from the mean electronic permittivity. The principal indices are listed lowest first, and the birefringence is their spread.", "Tensors have x along a and y in the plane of a and b, and a Born tensor is that of the atom at its site's listed position, with a row for each direction of the field. An element's sites are numbered in the structure's order.", "The structure's stability wasn't tested in HSE06.", "The remaining notes are on the crystal's structure and ground state.", "The crystal's structure is within 0.1 Å of space group Ibca.", "In our tests on oxides, the gap in r²SCAN with a U missed measured ones by 0.5 eV on average, and was about as often too wide as too narrow.", "r²SCAN+U can choose the wrong magnetic order, or give one to a crystal that really has none.", "With a U, an order of the d orbitals can distort a crystal far more than it really does."], "caution": "Some of these results are doubtful; see the notes after them.", "values": {"electronic_permittivity": 5.07, "refractive_index": 2.25, "principal_refractive_indices": [2.248, 2.255, 2.255], "birefringence": 0.008, "reflectance_below_the_gap": 0.148, "electronic_polarisability_Å3_per_formula_unit": 7.15, "electronic_permittivity_tensor": [[5.05, 0, 0], [0, 5.09, 0], [0, 0, 5.08]], "born_charges_e": [{"site": "V1", "mean": 3.62, "tensor": [[3.67, 0.22, 0], [0.18, 3.94, 0], [0, 0, 3.25]]}, {"site": "V2", "mean": 3.56, "tensor": [[3.54, -0.17, 0], [-0.15, 3.92, 0], [0, 0, 3.21]]}, {"site": "V3", "mean": 3.53, "tensor": [[3.41, -0.46, -1.14], [-0.6, 3.74, -0.25], [-0.89, -0.49, 3.45]]}, {"site": "V4", "mean": 3.55, "tensor": [[3.28, -0.01, 0.04], [0.01, 3.47, -0.44], [0.05, -0.31, 3.89]]}, {"site": "V5", "mean": 3.59, "tensor": [[3.96, 0.05, 0.19], [0.02, 3.28, -0.06], [0.47, -0.05, 3.52]]}, {"site": "O1", "mean": -2.37, "tensor": [[-2.29, 0.11, 0.33], [-0.15, -2.26, -0.47], [0.07, -0.28, -2.57]]}, {"site": "O2", "mean": -2.4, "tensor": [[-2.31, -0.17, -0.38], [0.1, -2.26, -0.5], [-0.16, -0.28, -2.64]]}, {"site": "O3", "mean": -2.36, "tensor": [[-2.64, 0.42, 0.26], [0.58, -2.27, -0.25], [0.3, -0.04, -2.16]]}, {"site": "O4", "mean": -2.35, "tensor": [[-2.63, -0.44, -0.24], [-0.57, -2.26, -0.23], [-0.32, -0.05, -2.16]]}, {"site": "O5", "mean": -2.41, "tensor": [[-2.24, 0.37, -0.18], [0.32, -2.7, -0.21], [0.1, -0.49, -2.3]]}, {"site": "O6", "mean": -2.37, "tensor": [[-2.16, -0.3, 0.17], [-0.3, -2.68, -0.23], [-0.13, -0.52, -2.26]]}]}, "structure": {"cell": {"a": 9.404, "b": 9.488, "c": 9.328}, "sites": [["V", "4a", 0, 0, 0], ["V", "4b", 0, 0.5, 0.0611], ["V", "8c", 0.0017, 0.2492, 0.2802], ["V", "8c", 0.2168, 0.2499, 0.0297], ["V", "8c", 0.2489, 0.4688, 0.7807], ["O", "8c", 0.0931, 0.3915, 0.9057], ["O", "8c", 0.0944, 0.1076, 0.154], ["O", "8c", 0.1318, 0.3501, 0.6345], ["O", "8c", 0.1328, 0.1482, 0.4271], ["O", "8c", 0.1401, 0.1211, 0.8761], ["O", "8c", 0.1408, 0.3791, 0.1835]], "relaxed_in": "r²SCAN+U (U = 1 eV on V)", "starting_structure": "a calculated one from the Materials Project"}, "ground_state": {"method": "r²SCAN+U", "program": "dft", "energy_above_hull_meV_per_atom": 0, "magnetic_order": "antiferromagnetic", "kind_of_order_is_decided_in_this_method": false}, "notes_on_the_results": {"notes": ["Where the gap without exact exchange is narrow or closed, as it is here, HSE06's electronic permittivity can be far off.", "The remaining notes are on the crystal's structure and ground state.", "The crystal's relaxation began in space group Ia-3 with 40 atoms in the primitive cell, and didn't keep that symmetry.", "The magnetic order is undecided, since the lowest states are too close to rank with confidence."]}, "run_times": {"this_property": ["HSE06 single point (40 atoms, 3×3×3 k-mesh, spin-polarised): 51 min on 16 vCPUs (AMD EPYC).", "HSE06 DFPT permittivity and Born charges with their ground state (40 atoms, 3×3×3 k-mesh, spin-polarised): 4.5 h on 32 vCPUs (AMD EPYC).", "Together these used 158 vCPU-hours."]}}